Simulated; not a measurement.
{"material": "Al(111) on AlF₃(10−10) (rhombohedral trifluoride structure)", "family": "metal films on oxides and halides", "design": {"metal": "Al(111)", "substrate": "AlF3(10-10)"}, "interface": "Al(111) on AlF₃(10−10) (rhombohedral trifluoride structure)", "metal_structure": "fcc", "model": "A clean film on a clean face, at 0 K. It is strained to a common cell with at least six of its atoms to a layer, and never to a smaller one or a multiple of that, even where the two lattices match, so it usually meets the face at many different sites. The work of adhesion is the work to part them, or twice the metal's surface energy if that is less. The contact angle follows from it by the Young–Dupré equation.", "method": "r²SCAN+rVV10 with PAW at 450 eV, in the DFT code. The learned potential PET-MAD searched for the face's reconstruction and the film's placing, and DFT relaxed the lowest that it found, with the ceramic's lower half held and the film's outer layers rigid. There is no dipole correction. Each material's crystal and surface energy, and an insulator's band edges, were calculated once beforehand, and aren't among this design's timed runs.", "check_against_measurements": {"summary": "The work of adhesion was compared with published wetting, mostly read at second hand (Harding 1970, Ogino 1973, Li 1992, Gladkikh 2015, and others). Nearly all is of liquid drops, whose works were divided by 0.78, the median ratio of the liquids' measured tensions to the calculated surface energies. On 46 pairs, changes were 0.73 J/m² off, against 0.84 for predicting none, but changes of substrate alone were no better than predicting none, and Fe, Co and Ni on silica came out about 1 J/m² too low. So the least change is supported only for a change of metal. A single contact angle, fitted to all pairs, does better, at 0.60. Pairs that reacted in the laboratory were left out, though some are allowed here, such as Ti on MgO. The angle was not scored, and the height and the barrier are unchecked. Three pairs that were found later, on Y₂O₃ and BaTiO₃, were missed by 0.4 to 0.6 J/m², and leave those figures nearly as they are. Only 16 of the listed crystals were compared, so the rest are unchecked, as are films of Sb, Bi and compounds.", "properties": {"work of adhesion": {"bar": "missed, with an error in a change of 0.73 J/m² where at most 0.45 was allowed, and 73% of signs right where 80% were needed", "least_change_taken_as_resolved": "0.8 J/m²"}}, "failed": {"a work of adhesion's change between two substrates": "an error in a change of 0.68 J/m², against a bar of 0.45 and 0.60 for predicting no change"}}, "work_of_adhesion_J_per_m2": 0.16, "work_to_part_J_per_m2": 0.16, "work_to_part_before_sides_relax_J_per_m2": 0.17, "work_to_part_by_PET_MAD_J_per_m2": 0.12, "given_back_as_sides_relax_J_per_m2": {"film": 0.0, "ceramic": 0.01}, "contact_angle_degrees": 148, "metal_surface_energy_J_per_m2": 1.03, "ceramic_surface_energy_mean_of_both_faces_J_per_m2": 1.28, "first_layer_above_highest_ceramic_atom_angstrom": 2.78, "first_layer_to_nearest_ceramic_atom": {"Al–F": {"least_angstrom": 2.9, "mean_angstrom": 3.54, "film_atoms": 18, "film_atoms_near_the_least": 4, "near_means_within_angstrom": 0.35}, "Al–Al": {"least_angstrom": 4.14, "mean_angstrom": 4.73, "film_atoms": 18, "film_atoms_near_the_least": 5, "near_means_within_angstrom": 0.35}}, "in_the_top_angstrom_of_a_cell_of_the_bare_face": "2 F", "area_angstrom2": 120.0, "film_principal_strains": [-0.016, -0.0173], "angle_as_laid_between_film_shortest_in_plane_bond_and_face_shortest_repeat_degrees": 30.0, "k_mesh": [5, 1, 1], "electron_barrier_with_HSE06_edges_eV": 1.82, "ceramic_HSE06_gap_on_its_mesh_eV": 10.71, "barrier_range_over_the_middle_atoms_eV": 0.58, "barrier_definition": "The bulk's HSE06 conduction edge, lined up on the electrostatic potential at the slab's middle atoms, less the slab's r²SCAN+rVV10 Fermi level. The range is the span of those atoms' line-ups. That span is between single sites of a thin, relaxed slab, and isn't the mean's error. In 173 test designs the innermost atoms alone moved the mean by at most about 0.25 eV.", "bulk_HSE06_and_r2SCAN_edges_seconds_on_16_CPUs": 45, "crystals": ["AlF₃ is indexed in R-3c, with a = 4.802 Å, c = 12.491 Å, as DFT relaxed it. It started from the Crystallography Open Database's entry 1000467, which PET-MAD relaxed first."], "structure_relaxed_by_PET_MAD": {"cell_angstrom": [[-1.723, 4.482, 0.0], [-23.319, -8.964, 0.0], [0.0, 0.0, 29.998]], "elements": ["F", "F", "F", "F", "F", "F", "Al", "Al", "Al", "Al", "F", "F", "F", "F", "F", "F", "F", "F", "F", "F", "F", "F", "Al", "Al", "Al", "Al", "F", "F", "F", "F", "F", "F", "F", "F", "F", "F", "F", "F", "Al", "Al", "Al", "Al", "F", "F", "F", "F", "F", "F", "F", "F", "F", "F", "F", "F", "Al", "Al", "Al", "Al", "F", "F", "F", "F", "F", "F", "F", "F", "F", "F", "F", "F", "Al", "Al", "Al", "Al", "F", "F", "F", "F", "F", "F", "F", "F", "F", "F", "F", "F", "Al", "Al", "Al", "Al", "F", "F", "F", "F", "F", "F", "Al", "Al", "Al", "Al", "Al", "Al", "Al", "Al", "Al", "Al", "Al", "Al", "Al", "Al", "Al", "Al", "Al", "Al", "Al", "Al", "Al", "Al", "Al", "Al", "Al", "Al", "Al", "Al", "Al", "Al", "Al", "Al", "Al", "Al", "Al", "Al", "Al", "Al", "Al", "Al", "Al", "Al", "Al", "Al", "Al", "Al", "Al", "Al", "Al", "Al", "Al", "Al", "Al", "Al", "Al", "Al", "Al", "Al", "Al", "Al", "Al", "Al", "Al", "Al", "Al", "Al", "Al", "Al", "Al", "Al", "Al", "Al"], "positions_angstrom": [[-9.545, -3.097, 5.5], [-21.205, -7.579, 5.5], [-5.054, 2.615, 5.503], [-16.714, -1.867, 5.503], [-7.877, 0.176, 6.797], [-19.537, -4.306, 6.797], [-4.026, -1.445, 6.904], [-15.685, -5.927, 6.904], [-11.508, 0.614, 6.903], [-23.168, -3.868, 6.903], [-1.625, 1.316, 6.797], [-13.285, -3.166, 6.797], [-11.884, -1.04, 6.922], [-23.544, -5.522, 6.922], [-5.413, -0.468, 6.921], [-17.072, -4.95, 6.921], [-6.192, 1.727, 7.905], [-17.852, -2.755, 7.905], [-10.993, -3.19, 7.902], [-22.653, -7.672, 7.902], [-3.051, -0.632, 8.058], [-14.711, -5.113, 8.058], [-0.953, 2.166, 8.077], [-12.613, -2.316, 8.077], [-6.809, -0.006, 8.078], [-18.469, -4.488, 8.078], [-10.241, 0.665, 8.059], [-21.901, -3.817, 8.059], [-7.124, -1.751, 8.369], [-18.784, -6.233, 8.369], [-2.355, 3.25, 8.37], [-14.015, -1.231, 8.37], [-1.512, 0.986, 9.309], [-13.172, -3.496, 9.309], [-8.015, 0.495, 9.309], [-19.675, -3.987, 9.309], [-11.724, -1.414, 9.477], [-23.383, -5.896, 9.477], [-7.773, -2.988, 9.477], [-19.433, -7.47, 9.477], [-1.943, -0.747, 9.477], [-13.603, -5.229, 9.477], [-5.545, -0.08, 9.477], [-17.205, -4.562, 9.477], [-4.12, 2.014, 9.749], [-15.78, -2.468, 9.749], [-9.263, -2.014, 9.749], [-20.922, -6.496, 9.749], [-10.142, 0.21, 10.616], [-21.81, -4.272, 10.612], [-3.286, -0.228, 10.613], [-14.947, -4.71, 10.614], [-7.016, -2.149, 10.96], [-18.682, -6.636, 10.964], [-4.797, 0.741, 10.814], [-16.465, -3.742, 10.82], [-10.623, -1.521, 10.818], [-22.282, -6.006, 10.816], [-2.556, 3.627, 10.973], [-14.199, -0.864, 10.953], [-11.011, -3.255, 11.051], [-22.708, -7.736, 11.054], [-6.255, 1.763, 11.035], [-17.935, -2.739, 11.058], [-5.423, -0.465, 12.0], [-17.088, -4.954, 12.0], [-11.896, -1.042, 11.999], [-23.559, -5.527, 11.998], [-4.056, 1.612, 12.252], [-15.73, -2.875, 12.258], [-23.222, -8.909, 12.298], [-11.568, -4.425, 12.284], [-7.43, 2.264, 12.278], [-19.118, -2.216, 12.298], [-9.504, -1.651, 12.284], [-21.152, -6.164, 12.246], [-8.023, 0.504, 12.454], [-19.757, -3.957, 12.523], [-1.548, 0.913, 12.555], [-13.18, -3.512, 12.436], [-2.357, 3.276, 13.52], [-14.053, -1.197, 13.49], [-7.108, -1.823, 13.492], [-18.793, -6.246, 13.513], [-10.901, -3.611, 13.61], [-22.536, -8.089, 13.61], [-8.486, -0.841, 13.372], [-20.221, -5.335, 13.399], [-2.815, 1.648, 13.41], [-14.438, -2.847, 13.361], [-6.38, 2.11, 13.596], [-18.072, -2.377, 13.618], [-3.218, 0.971, 14.857], [-14.687, -3.643, 14.771], [-9.104, -0.464, 14.853], [-21.013, -5.041, 14.806], [-13.03, 2.84, 17.538], [-10.88, 1.108, 17.518], [-15.6, 1.832, 17.504], [-13.461, 0.089, 17.472], [-18.193, 0.835, 17.494], [-16.033, -0.922, 17.526], [-20.777, -0.142, 17.541], [-18.624, -1.894, 17.432], [-23.371, -1.144, 17.439], [-21.213, -2.871, 17.525], [-25.957, -2.177, 17.506], [-23.794, -3.895, 17.421], [-28.538, -3.2, 17.376], [-26.382, -4.938, 17.524], [-31.152, -4.169, 17.493], [-28.977, -5.931, 17.493], [-33.766, -5.124, 17.356], [-31.604, -6.884, 17.509], [-11.864, -0.162, 19.858], [-11.42, 2.583, 19.849], [-14.45, -1.161, 19.855], [-14.02, 1.576, 19.856], [-17.049, -2.158, 19.848], [-16.611, 0.583, 19.86], [-19.634, -3.15, 19.859], [-19.198, -0.417, 19.843], [-22.234, -4.156, 19.837], [-21.801, -1.412, 19.858], [-24.814, -5.151, 19.84], [-24.383, -2.411, 19.825], [-27.405, -6.164, 19.837], [-26.982, -3.414, 19.846], [-29.998, -7.144, 19.845], [-29.559, -4.404, 19.838], [-32.586, -8.14, 19.836], [-32.163, -5.392, 19.83], [-12.435, 1.326, 22.195], [-10.278, -0.417, 22.195], [-15.026, 0.33, 22.195], [-12.869, -1.413, 22.195], [-17.617, -0.666, 22.195], [-15.46, -2.409, 22.195], [-20.208, -1.662, 22.195], [-18.051, -3.405, 22.195], [-22.799, -2.658, 22.195], [-20.642, -4.401, 22.195], [-25.39, -3.654, 22.195], [-23.233, -5.397, 22.195], [-27.981, -4.65, 22.195], [-25.824, -6.393, 22.195], [-30.572, -5.646, 22.195], [-28.415, -7.389, 22.195], [-33.163, -6.642, 22.195], [-31.006, -8.384, 22.195], [-13.009, 2.82, 24.498], [-10.852, 1.077, 24.498], [-15.6, 1.824, 24.498], [-13.443, 0.081, 24.498], [-18.191, 0.828, 24.498], [-16.034, -0.915, 24.498], [-20.782, -0.168, 24.498], [-18.625, -1.911, 24.498], [-23.373, -1.164, 24.498], [-21.216, -2.907, 24.498], [-25.964, -2.16, 24.498], [-23.808, -3.903, 24.498], [-28.555, -3.156, 24.498], [-26.398, -4.899, 24.498], [-31.146, -4.152, 24.498], [-28.99, -5.895, 24.498], [-33.738, -5.148, 24.498], [-31.581, -6.891, 24.498]]}, "structure_relaxed_by_DFT": {"cell_angstrom": [[-1.723, 4.482, 0.0], [-23.319, -8.964, 0.0], [0.0, 0.0, 29.998]], "elements": ["F", "F", "F", "F", "F", "F", "Al", "Al", "Al", "Al", "F", "F", "F", "F", "F", "F", "F", "F", "F", "F", "F", "F", "Al", "Al", "Al", "Al", "F", "F", "F", "F", "F", "F", "F", "F", "F", "F", "F", "F", "Al", "Al", "Al", "Al", "F", "F", "F", "F", "F", "F", "F", "F", "F", "F", "F", "F", "Al", "Al", "Al", "Al", "F", "F", "F", "F", "F", "F", "F", "F", "F", "F", "F", "F", "Al", "Al", "Al", "Al", "F", "F", "F", "F", "F", "F", "F", "F", "F", "F", "F", "F", "Al", "Al", "Al", "Al", "F", "F", "F", "F", "F", "F", "Al", "Al", "Al", "Al", "Al", "Al", "Al", "Al", "Al", "Al", "Al", "Al", "Al", "Al", "Al", "Al", "Al", "Al", "Al", "Al", "Al", "Al", "Al", "Al", "Al", "Al", "Al", "Al", "Al", "Al", "Al", "Al", "Al", "Al", "Al", "Al", "Al", "Al", "Al", "Al", "Al", "Al", "Al", "Al", "Al", "Al", "Al", "Al", "Al", "Al", "Al", "Al", "Al", "Al", "Al", "Al", "Al", "Al", "Al", "Al", "Al", "Al", "Al", "Al", "Al", "Al", "Al", "Al", "Al", "Al", "Al", "Al"], "positions_angstrom": [[-9.545, -3.097, 5.5], [-21.205, -7.579, 5.5], [-5.054, 2.615, 5.503], [-16.714, -1.867, 5.503], [-7.877, 0.176, 6.797], [-19.537, -4.306, 6.797], [-4.026, -1.445, 6.904], [-15.685, -5.927, 6.904], [-11.508, 0.614, 6.903], [-23.168, -3.868, 6.903], [-1.625, 1.316, 6.797], [-13.285, -3.166, 6.797], [-11.884, -1.04, 6.922], [-23.544, -5.522, 6.922], [-5.413, -0.468, 6.921], [-17.072, -4.95, 6.921], [-6.192, 1.727, 7.905], [-17.852, -2.755, 7.905], [-10.993, -3.19, 7.902], [-22.653, -7.672, 7.902], [-3.051, -0.632, 8.058], [-14.711, -5.113, 8.058], [-0.953, 2.166, 8.077], [-12.613, -2.316, 8.077], [-6.809, -0.006, 8.078], [-18.469, -4.488, 8.078], [-10.241, 0.665, 8.059], [-21.901, -3.817, 8.059], [-7.124, -1.751, 8.369], [-18.784, -6.233, 8.369], [-2.355, 3.25, 8.37], [-14.015, -1.231, 8.37], [-1.512, 0.986, 9.309], [-13.172, -3.496, 9.309], [-8.015, 0.495, 9.309], [-19.675, -3.987, 9.309], [-11.724, -1.414, 9.477], [-23.383, -5.896, 9.477], [-7.773, -2.988, 9.477], [-19.433, -7.47, 9.477], [-1.943, -0.747, 9.477], [-13.603, -5.229, 9.477], [-5.545, -0.08, 9.477], [-17.205, -4.562, 9.477], [-4.12, 2.014, 9.749], [-15.78, -2.468, 9.749], [-9.263, -2.014, 9.749], [-20.922, -6.496, 9.749], [-10.155, 0.206, 10.579], [-21.816, -4.276, 10.578], [-3.295, -0.233, 10.577], [-14.956, -4.714, 10.578], [-7.005, -2.162, 10.924], [-18.667, -6.647, 10.928], [-4.802, 0.744, 10.841], [-16.466, -3.739, 10.843], [-10.622, -1.529, 10.842], [-22.282, -6.011, 10.842], [-2.546, 3.638, 10.928], [-14.203, -0.847, 10.924], [-11.034, -3.257, 11.034], [-22.705, -7.737, 11.035], [-6.268, 1.748, 11.027], [-17.935, -2.739, 11.04], [-5.423, -0.484, 11.977], [-17.088, -4.968, 11.978], [-11.907, -1.034, 11.977], [-23.566, -5.514, 11.978], [-4.029, 1.601, 12.231], [-15.695, -2.883, 12.236], [-23.24, -8.908, 12.303], [-11.582, -4.428, 12.298], [-7.45, 2.252, 12.294], [-19.123, -2.228, 12.306], [-9.48, -1.643, 12.243], [-21.132, -6.134, 12.228], [-8.049, 0.506, 12.459], [-19.732, -3.967, 12.49], [-1.538, 0.94, 12.488], [-13.19, -3.528, 12.458], [-2.376, 3.257, 13.466], [-14.04, -1.228, 13.461], [-7.128, -1.776, 13.457], [-18.805, -6.242, 13.47], [-10.888, -3.582, 13.568], [-22.543, -8.058, 13.568], [-8.534, -0.824, 13.411], [-20.226, -5.309, 13.424], [-2.8, 1.612, 13.423], [-14.45, -2.878, 13.411], [-6.366, 2.083, 13.561], [-18.039, -2.391, 13.574], [-3.19, 0.725, 14.729], [-14.784, -3.814, 14.695], [-9.36, -0.381, 14.739], [-21.14, -4.894, 14.701], [-13.017, 2.798, 17.519], [-10.861, 1.061, 17.53], [-15.596, 1.806, 17.54], [-13.449, 0.058, 17.491], [-18.194, 0.803, 17.534], [-16.031, -0.946, 17.536], [-20.774, -0.187, 17.52], [-18.621, -1.933, 17.486], [-23.373, -1.186, 17.539], [-21.213, -2.92, 17.531], [-25.96, -2.178, 17.494], [-23.802, -3.92, 17.487], [-28.558, -3.171, 17.555], [-26.392, -4.921, 17.518], [-31.152, -4.173, 17.494], [-28.989, -5.917, 17.514], [-33.74, -5.168, 17.548], [-31.587, -6.908, 17.498], [-11.864, -0.174, 19.876], [-11.427, 2.565, 19.885], [-14.449, -1.166, 19.875], [-14.015, 1.569, 19.876], [-17.046, -2.166, 19.878], [-16.608, 0.573, 19.89], [-19.632, -3.16, 19.874], [-19.201, -0.426, 19.872], [-22.227, -4.158, 19.883], [-21.789, -1.418, 19.881], [-24.812, -5.157, 19.861], [-24.383, -2.42, 19.87], [-27.404, -6.154, 19.88], [-26.966, -3.413, 19.883], [-29.998, -7.15, 19.864], [-29.565, -4.414, 19.884], [-32.587, -8.139, 19.884], [-32.149, -5.404, 19.872], [-12.443, 1.34, 22.227], [-10.286, -0.403, 22.227], [-15.034, 0.344, 22.227], [-12.877, -1.399, 22.227], [-17.625, -0.652, 22.227], [-15.468, -2.395, 22.227], [-20.216, -1.648, 22.227], [-18.06, -3.391, 22.227], [-22.807, -2.644, 22.227], [-20.65, -4.387, 22.227], [-25.398, -3.64, 22.227], [-23.242, -5.383, 22.227], [-27.99, -4.636, 22.227], [-25.833, -6.379, 22.227], [-30.58, -5.632, 22.227], [-28.424, -7.375, 22.227], [-33.172, -6.628, 22.227], [-31.015, -8.371, 22.227], [-13.018, 2.834, 24.53], [-10.861, 1.091, 24.53], [-15.608, 1.838, 24.53], [-13.452, 0.095, 24.53], [-18.2, 0.842, 24.53], [-16.043, -0.901, 24.53], [-20.791, -0.154, 24.53], [-18.634, -1.897, 24.53], [-23.382, -1.15, 24.53], [-21.225, -2.893, 24.53], [-25.973, -2.146, 24.53], [-23.816, -3.889, 24.53], [-28.564, -3.142, 24.53], [-26.407, -4.885, 24.53], [-31.155, -4.138, 24.53], [-28.998, -5.881, 24.53], [-33.746, -5.134, 24.53], [-31.589, -6.877, 24.53]]}, "run_times": ["search of a film's placings with PET-MAD (168 atoms): 116 s on 16 vCPUs (AMD EPYC).", "r²SCAN+rVV10 relaxation of a slab, 5 runs (72 to 168 atoms): 37 to 425 s each on 16 vCPUs (AMD EPYC).", "r²SCAN+rVV10 levels of a slab (168 atoms): 40 s on 16 vCPUs (AMD EPYC)."]}